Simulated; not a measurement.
{"formula": "KInTe2", "space_group": "I4/mcm", "property": "spin–orbit splittings at the band edges", "method": {"name": "r²SCAN with spin–orbit coupling", "program": "dft", "known_error": "In our tests on 11 semiconductors with no atom heavier than tellurium, r²SCAN's split-off energies were typically 5% under the measured ones (in Carrier and Wei, arXiv:cond-mat/0403409), while its gaps are usually too narrow, and its spin splittings have had only one test against measurement (Sakano et al., arXiv:1205.3005)."}, "notes": ["The bands, and so the gap, were made self-consistent with spin–orbit coupling, with no atom moved.", "The crystal has an inversion, which with time reversal keeps every level twofold, so no band's spins are split.", "Coordinates of k are in the reciprocal axes of the conventional cell.", "The remaining notes are on the crystal's structure and ground state.", "The gap in r²SCAN+rVV10 is typically 20 to 30% too narrow, by our tests.", "With spin–orbit coupling a gap in r²SCAN+rVV10 is usually too narrow, so it needn't be nearer the real one than the gap without."], "structure": {"cell": {"a": 8.603, "c": 7.329}, "sites": [["K", "4a", 0, 0, 0.25], ["In", "4b", 0, 0.5, 0.25], ["Te", "8h", 0.1769, 0.6769, 0]], "relaxed_in": "r²SCAN+rVV10", "starting_structure": "a measured one from the Crystallography Open Database"}, "values": {"r²SCAN_gap_without_the_coupling_eV": 1.32, "r²SCAN_gap_with_the_coupling_eV": 1.21, "valence_top_at": "Γ", "conduction_bottom_at": "zone-boundary point k = (1, 0, 0)", "valence_spin_splitting_meV": 0, "valence_spin_splitting_coefficient_α_eV_Å": 0, "conduction_spin_splitting_meV": 0, "conduction_spin_splitting_coefficient_α_eV_Å": 0}, "ground_state": {"method": "r²SCAN+rVV10", "program": "dft", "energy_above_hull_meV_per_atom": 0, "magnetic_order": "none"}, "notes_on_the_results": {"notes": ["Without the coupling, neither edge is a threefold level that lies clear of the other bands, so no split-off energy is given."]}, "run_times": {"this_property": ["r²SCAN single point, 2 runs (8 atoms): 7 s (32 k-points) and 8 s (144 k-points) on 4 vCPUs.", "r²SCAN single point with band energies, 2 runs (8 atoms, 32 k-points): 5 s (bands at 12 k-points) and 12 s (bands at 37 k-points) on 4 vCPUs.", "r²SCAN+SOC single point with band energies (8 atoms, 32 k-points, with a search for the band edges over many further k-points): 10 s on 16 vCPUs (AMD EPYC).", "Together these used 4.8 vCPU-minutes."]}}